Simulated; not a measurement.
{"formula": "AgGa2Al", "space_group": "P3m1", "property": "relaxed structure and formation energy", "method": {"name": "r²SCAN", "program": "dft", "known_error": "On alloys and other crystals with few anions or none in our tests, it missed measured formation enthalpies by 0.05 eV per atom and volumes by 1.5% on average. Its competing phases and elements may have used any of our builds. Put on one zero, their energies agreed within 0.13 meV per atom in nine of ten, but about one magnetic run in fifty ended in another state."}, "notes": ["A learned potential took the relaxation's first steps, and DFT finished it. No distortion of lower symmetry was looked for, except any that an order of spins or orbitals brings, so the crystal may be unstable against one.", "The hull is built from a list of measured and predicted phases of these elements, in the same method. Most of those were relaxed by a learned potential and then loosely by DFT, which in a few left the potential's cell as it was.", "In our tests the cohesive energies of 22 transition metals missed by 0.4 eV per atom on average, and a compound carries its elements' errors in proportion.", "The states at the Fermi level are averaged over about 0.1 eV.", "A label such as Ga1 counts that element's sites, in the structure's order.", "The formation energy is relative to fcc Ag, α-Ga and fcc Al.", "Our list of phases has no other structure of this formula, so none was compared."], "values": {"formation_energy_eV_per_atom": 0.096, "energy_above_hull_meV_per_atom": 118, "cohesive_energy_eV_per_atom": 2.94, "band_gap_eV": 0.0, "states_at_fermi_level_per_eV_per_atom": 0.37, "unenhanced_sommerfeld_coefficient_mJ_per_K2_per_mol_of_atoms": 0.88, "density_g_per_cm3": 6.56, "volume_Å3_per_atom": 17.35, "magnetic_order": "none", "dimensions_of_bonding": 3, "is_polar": true, "nearest_neighbours_Å": {"Ag–Ga": 2.64, "Ga–Al": 2.81}, "neighbours": {"Ag": "4 Ga (1 at 2.64 and 3 at 2.80 Å) and 6 Ag at 2.93 Å", "Ga1": "1 Ag at 2.64 Å, 3 Al at 2.81 Å and 6 Ga at 2.93 Å", "Ga2": "3 Ag at 2.80 Å, 3 Al at 2.81 Å and 6 Ga at 2.93 Å [cuboctahedron]", "Al": "6 Ga at 2.81 Å and 6 Al at 2.93 Å [cuboctahedron]"}, "lowest_mixture_of_other_formulas": [{"formula": "AgAl", "space_group": "Pmmn", "share_of_atoms": 0.5, "formation_energy_eV_per_atom": -0.043, "structure_is_from": "Alexandria"}, {"formula": "Ga", "share_of_atoms": 0.5}], "energy_above_that_mixture_meV_per_atom": 118}, "structure": {"cell": {"a": 2.926, "c": 9.362}, "sites": [["Ag", "1a", 0, 0, 0], ["Ga", "1a", 0, 0, 0.2816], ["Ga", "1b", "1/3", "2/3", 0.7612], ["Al", "1c", "2/3", "1/3", 0.5217]], "relaxed_in": "r²SCAN", "before_relaxation": {"source": "a calculated one from the Alexandria database", "space_group": "P3m1", "cell": {"a": 2.978, "c": 9.424}, "sites": [["Ag", "1a", 0, 0, 0], ["Ga", "1a", 0, 0, 0.2802], ["Ga", "1b", "1/3", "2/3", 0.763], ["Al", "1c", "2/3", "1/3", 0.5214]]}}, "notes_on_the_results": {"notes": ["No lower state came from starting with parallel or opposed spins."]}, "run_times": {"relaxation_and_ground_state": ["The learned potential PET-MAD, first guess at the structure, which DFT may not use (4 atoms): 10 s on 4 vCPUs (AMD EPYC).", "r²SCAN single point, 5 runs: from 7 s (4 atoms, 576 k-points, light settings) to 21 s (8 atoms, 288 k-points, spin-polarised, light settings) on 4 vCPUs (Intel Xeon), summing to 62 s.", "r²SCAN single point, 2 runs (8 atoms, 288 k-points, spin-polarised, light settings): 13 to 19 s each on 16 vCPUs (Intel Xeon).", "r²SCAN relaxation (4 atoms, 676 k-points, 6 steps): 16 s on 4 vCPUs (Intel Xeon).", "r²SCAN relaxation (4 atoms, 3,549 k-points, 6 steps): 21 s on 16 vCPUs (Intel Xeon).", "r²SCAN single point with band energies (4 atoms, 845 k-points, bands at 351 k-points): 19 s on 4 vCPUs (Intel Xeon).", "Together these used 21 vCPU-minutes."]}}